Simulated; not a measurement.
{"formula": "AgAuGa2S4", "space_group": "I-4", "property": "band gap under pressure", "method": {"name": "r²SCAN, from cells of slightly less and more volume with the shape and atoms relaxed, at 0 K", "program": "dft", "known_error": "In our tests of r²SCAN on nine mostly stiff crystals without moments, the gap's dE/d ln V was on average 1.0 eV from the measured one and its dE/dP 7 meV per GPa, though a soft crystal's error per GPa can be many times that."}, "notes": ["The slopes leave out spin–orbit coupling, which can change them.", "The remaining notes are on the crystal's structure and ground state.", "r²SCAN puts Cu's and Ag's filled d levels too high, so such a compound's gap is typically 0.6 to 1.1 eV too narrow, and can close."], "caution": "Some of these results are doubtful; see the notes after them.", "values": {"gap_slope_with_pressure_meV_per_GPa": 46.6, "gap_slope_with_log_volume_eV": -3.45, "least_direct_gap_slope_with_log_volume_eV": -3.45, "hydrostatic_bulk_modulus_GPa": 73.9}, "structure": {"cell": {"a": 5.699, "c": 10.501}, "sites": [["Ag", "2a", 0, 0, 0], ["Au", "2c", 0, 0.5, 0.25], ["Ga", "2b", 0, 0, 0.5], ["Ga", "2d", 0, 0.5, 0.75], ["S", "8g", 0.2142, 0.2479, 0.6261]], "relaxed_in": "r²SCAN", "starting_structure": "a calculated one from the Open Quantum Materials Database"}, "ground_state": {"method": "r²SCAN", "program": "dft", "energy_above_hull_meV_per_atom": 53, "band_gap_eV": 0.93, "band_gap_with_spin_orbit_eV": 0.86, "magnetic_order": "none"}, "notes_on_the_results": {"notes": ["With 2% less and more volume (steps of 0.02 in ln V), and the shape and atoms relaxed, the pressure changes by +1.55 and −1.41 GPa, which is a bulk modulus of 73.9 GPa. Each 1% of volume changes a by 0.29% and c by 0.41%.", "The r²SCAN gap changes by +70 meV when squeezed and by −67 meV when stretched, so dE/d ln V is −3.45 eV and dE/dP is 46.6 meV per GPa.", "The gap stays direct, so the least direct gap has nearly the same slope.", "A small strain leads to a lower energy, so the structure may be unstable, and these results are for it with its symmetry kept."]}, "run_times": {"this_property": ["r²SCAN relaxation in a fixed cell, 7 runs (8 atoms, 245 k-points): from 8 s (2 steps) to 14 s (3 steps) on 16 vCPUs (AMD EPYC), summing to 67 s.", "r²SCAN single point with band energies, 3 runs (8 atoms, 128 k-points, bands at 44 k-points): 12 to 16 s each on 4 vCPUs (AMD EPYC), summing to 43 s.", "Together these used 21 vCPU-minutes."]}}